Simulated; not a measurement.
{"material": "amorphous SiO₂/largely crystalline HfO₂ with an oxide layer of 75% B and 25% Lu", "family": "dipole layers between amorphous silica and largely crystalline hafnia", "design": {"dopant": "Lu", "codopant": "B", "share": 75}, "added_cations_1e14_per_cm2": {"B": 5.44, "Lu": 1.81}, "method": "Learned potentials made this structure. NEP89 quenched the two films, and PET-MAD relaxed them, and then, with every mass set to 25 u, melted the middle of the stack at 5000 K, held it at 3200 K for 4.5 ps, cooled it to 1400 K in 9 ps and then to 100 K, and relaxed it. r²SCAN at 500 eV (PAW, Γ point, dipole correction) then relaxed it for up to 12 steps, towards 0.12 eV/Å. Atoms tagged 0 stayed where the potentials put them, and those tagged 2 moved as one body. The undoped stacks' and crystalline oxides' values were calculated beforehand in the DFT code, with the same PAW files. A threshold shift is the vacuum step of a blank, which is the same stack with a layer of HfO₂, less this stack's.", "check_against_measurements": "This method missed its check: for six elements, differences between mean shifts were 0.32 V off, where 0.25 was allowed and predicting no change gives 0.44. That supports a large change's direction, and not its size. The other quantities are unchecked. No measured shift was compared for B. No measured shift was compared for Lu.", "limits": "There is no silicon channel, gate metal or fixed charge, and the layer was put at the interface by hand. The potentials have no explicit long-range electrostatics. PET-MAD's energies favour large dipoles more than r²SCAN's do, so it probably exaggerates differences between layers. The slab's free faces can set its gap. The melt's height is fixed by an assumed volume for each oxide, which the added thickness mostly repeats.", "note": "This is one small glass. Its step scatters from glass to glass by 0.6 to 1.2 V, depending on the layer, so only the mean of many is a prediction. A state's shares are as the DFT code divides it among the atoms, and another division would give other shares.", "zero_of_the_shifts": "The blank only adds HfO₂ to HfO₂, which should shift nothing, yet its vacuum step lies 0.26 ± 0.05 V from that of the stack with no layer, for an unknown cause. So the zero of these shifts is unsure by about that much, and those from the blank were mostly more negative than the measured ones. This layer's mean shift is negative from the blank and positive from the stack with no layer, so the calculation doesn't show which way it moves a threshold.", "threshold_shift_of_all_cells_V": {"mean": -0.133, "standard_error": 0.079, "cells": 128, "mean_from_the_stack_with_no_layer": 0.132}, "r2SCAN": {"vacuum_step_hafnia_less_silica_eV": 1.07, "slab_gap_eV": 2.744, "highest_filled_state_shares": {"O": 0.96, "Si": 0.0, "Hf": 0.04, "B": 0.0, "Lu": 0.0}, "lowest_empty_state_shares": {"O": 0.61, "Si": 0.38, "Hf": 0.0, "B": 0.0, "Lu": 0.01}, "threshold_shift_V": -2.659, "largest_force_left_eV_per_angstrom": 0.074, "dopants": {"B": {"effective_coordination_number": 2.96, "oxygen_bond_angstrom": 1.375, "share_of_its_oxygens_on_Si": 0.12, "share_of_its_oxygens_on_Hf": 0.82}, "Lu": {"effective_coordination_number": 4.94, "oxygen_bond_angstrom": 2.165, "share_of_its_oxygens_on_Si": 0.45, "share_of_its_oxygens_on_Hf": 0.45}}, "Si_O_Si_bridges": 42, "oxygens_on_one_Si": 11, "O_O_bonds": 0}, "structure_from_the_learned_potentials": {"cell_angstrom": [10.5, 10.5, 29.0], "elements": "O Si O O Si O O O O O O O Si Si O O Si Si O O Si O O O O O O Si Si O Si Si O Si Si Si O Si O O O Si Si O O O O O Si Si O O Si Si O O O O O O Si O O O O Si O O O O Si O O O O Hf O O Hf O O O O O O O Hf O O O O O O Hf O O O O Hf O O O Hf Hf O O Hf Hf O O O O O O O O Hf O Hf O Hf Hf O Hf O Hf O Hf O Hf Hf O Hf O O Hf O Hf Hf O O Hf O Hf O B B B O O Lu B O O B O O B Lu O O O O O", "tags": "11101010001001110000010010011111101100010101111100010010000101001011001012222211221111222121212211221211112221111112122212222121211121212221121111111111111111111111", "positions_angstrom": [[3.507, 4.528, 10.609], [1.807, 7.547, 11.971], [10.378, 1.678, 11.127], [10.174, 3.996, 5.377], [4.927, 1.962, 11.537], [6.128, 1.006, 5.855], [3.619, 1.071, 11.953], [4.032, 7.667, 8.478], [0.287, 7.834, 7.693], [8.171, 8.088, 8.042], [5.927, 0.632, 11.754], [9.475, 1.37, 5.768], [5.433, 10.312, 6.749], [3.412, 3.409, 9.453], [9.726, 8.662, 10.063], [8.829, 9.719, 12.434], [9.619, 8.668, 8.442], [2.504, 10.096, 7.01], [2.319, 4.42, 5.755], [2.261, 8.677, 6.208], [0.765, 8.012, 6.148], [6.828, 7.05, 10.06], [1.303, 0.606, 6.638], [10.314, 9.224, 5.537], [8.628, 7.083, 11.914], [5.412, 8.695, 6.431], [7.575, 3.194, 5.679], [2.588, 4.699, 11.959], [4.563, 10.192, 11.946], [6.305, 5.538, 12.077], [7.005, 6.951, 11.67], [1.165, 2.291, 16.37], [10.346, 4.046, 9.918], [4.936, 7.294, 7.174], [5.353, 4.643, 13.028], [0.776, 2.884, 10.641], [6.409, 2.52, 7.981], [6.594, 1.3, 9.042], [6.242, 6.45, 7.621], [2.038, 2.566, 9.583], [8.523, 5.543, 8.601], [9.492, 8.453, 11.68], [10.264, 0.127, 6.422], [7.668, 1.443, 10.119], [1.566, 3.458, 11.967], [2.882, 7.852, 13.148], [8.727, 1.812, 14.191], [6.35, 8.12, 12.531], [9.132, 2.937, 6.085], [0.816, 5.0, 6.009], [6.099, 10.469, 8.232], [2.244, 7.958, 10.469], [6.217, 2.586, 6.356], [9.75, 4.507, 8.474], [1.616, 5.966, 11.942], [9.269, 3.171, 7.689], [0.504, 5.069, 7.607], [4.152, 6.164, 6.297], [0.719, 6.55, 5.445], [4.334, 9.34, 10.603], [3.755, 4.588, 6.528], [3.74, 4.893, 13.072], [2.544, 9.824, 8.603], [3.454, 4.271, 8.092], [0.448, 8.271, 12.366], [7.463, 6.754, 8.614], [5.539, 3.119, 12.421], [4.743, 2.347, 9.913], [3.888, 0.28, 6.608], [4.923, 3.544, 6.029], [3.298, 8.692, 9.509], [9.679, 10.195, 7.884], [1.342, 0.862, 19.106], [2.804, 2.397, 21.603], [0.078, 2.388, 21.798], [4.208, 7.638, 22.093], [2.836, 0.64, 23.554], [8.088, 0.64, 23.555], [4.7, 5.812, 18.856], [0.324, 5.713, 18.602], [0.072, 5.885, 21.802], [8.082, 4.139, 23.569], [9.291, 4.105, 19.999], [8.89, 8.605, 15.466], [0.299, 9.209, 18.399], [8.718, 4.134, 14.974], [9.455, 4.135, 22.094], [2.832, 4.137, 23.564], [0.397, 0.634, 23.613], [5.671, 4.303, 17.637], [2.795, 5.883, 21.606], [6.734, 9.99, 19.023], [8.045, 5.883, 21.608], [6.319, 3.228, 19.377], [8.055, 2.399, 21.608], [0.078, 9.383, 21.794], [5.066, 9.948, 17.153], [1.501, 3.715, 19.348], [1.546, 2.388, 23.186], [8.085, 7.636, 23.559], [2.784, 7.638, 16.406], [5.643, 7.643, 23.623], [9.185, 0.1, 15.536], [10.195, 4.767, 16.293], [4.576, 7.777, 14.891], [7.422, 6.857, 15.729], [4.208, 4.139, 22.093], [6.797, 2.391, 23.19], [5.324, 9.388, 21.802], [3.998, 0.627, 19.996], [9.401, 0.583, 20.003], [7.086, 0.01, 15.35], [8.678, 0.167, 17.393], [4.283, 3.96, 19.852], [4.884, 6.654, 16.979], [0.393, 7.636, 23.618], [6.601, 0.766, 17.28], [5.648, 0.639, 23.616], [9.46, 7.634, 22.09], [5.641, 4.139, 23.622], [4.636, 9.506, 19.021], [4.214, 0.641, 22.09], [2.833, 7.636, 23.561], [6.792, 5.888, 23.194], [5.329, 2.392, 21.8], [8.66, 9.409, 19.196], [5.321, 5.891, 21.807], [1.318, 7.448, 17.704], [2.802, 9.387, 21.605], [6.867, 4.816, 16.182], [8.595, 5.877, 19.33], [7.858, 2.289, 18.632], [1.544, 9.384, 23.186], [8.444, 7.75, 17.726], [8.054, 9.386, 21.606], [9.884, 2.349, 19.238], [0.39, 4.135, 23.62], [9.465, 0.636, 22.088], [6.795, 9.388, 23.188], [2.549, 9.263, 18.578], [7.239, 2.648, 15.943], [1.541, 5.883, 23.19], [4.62, 7.61, 19.742], [3.081, 2.236, 19.139], [2.549, 2.193, 17.202], [1.488, 5.013, 18.966], [4.052, 7.332, 16.159], [8.227, 2.817, 15.008], [2.575, 5.828, 18.6], [4.484, 9.562, 13.44], [8.623, 1.207, 12.024], [8.344, 7.681, 16.379], [8.503, 5.027, 17.447], [5.221, 1.947, 18.325], [1.406, 10.025, 18.757], [10.379, 2.838, 17.354], [6.66, 5.343, 19.521], [3.902, 8.372, 13.827], [6.67, 8.601, 14.542], [0.546, 0.924, 15.732], [9.233, 7.643, 20.024], [1.144, 3.644, 15.459], [0.299, 6.63, 16.21], [5.832, 4.739, 14.524]]}, "structure_after_r2SCAN": {"cell_angstrom": [10.5, 10.5, 29.0], "elements": "O Si O O Si O O O O O O O Si Si O O Si Si O O Si O O O O O O Si Si O Si Si O Si Si Si O Si O O O Si Si O O O O O Si Si O O Si Si O O O O O O Si O O O O Si O O O O Si O O O O Hf O O Hf O O O O O O O Hf O O O O O O Hf O O O O Hf O O O Hf Hf O O Hf Hf O O O O O O O O Hf O Hf O Hf Hf O Hf O Hf O Hf O Hf Hf O Hf O O Hf O Hf Hf O O Hf O Hf O B B B O O Lu B O O B O O B Lu O O O O O", "tags": "11101010001001110000010010011111101100010101111100010010000101001011001012222211221111222121212211221211112221111112122212222121211121212221121111111111111111111111", "positions_angstrom": [[3.498, 4.365, 10.593], [1.79, 7.348, 11.817], [10.41, 1.504, 10.869], [10.174, 3.996, 5.377], [4.914, 1.864, 11.454], [6.128, 1.006, 5.855], [3.613, 1.025, 11.958], [4.032, 7.667, 8.478], [0.287, 7.834, 7.693], [8.171, 8.088, 8.042], [5.891, 0.52, 11.67], [9.475, 1.37, 5.768], [5.433, 10.312, 6.749], [3.414, 3.313, 9.39], [9.712, 8.648, 10.063], [9.03, 9.679, 12.494], [9.619, 8.668, 8.442], [2.504, 10.096, 7.01], [2.319, 4.42, 5.755], [2.261, 8.677, 6.208], [0.765, 8.012, 6.148], [6.805, 7.085, 10.036], [1.303, 0.606, 6.638], [10.314, 9.224, 5.537], [8.569, 7.063, 11.887], [5.412, 8.695, 6.431], [7.575, 3.194, 5.679], [2.54, 4.522, 11.922], [4.519, 10.108, 11.97], [6.156, 5.627, 12.019], [6.935, 7.013, 11.661], [1.383, 2.031, 15.92], [10.349, 3.997, 9.895], [4.936, 7.294, 7.174], [5.307, 4.565, 12.896], [0.777, 2.768, 10.515], [6.409, 2.52, 7.981], [6.594, 1.3, 9.042], [6.242, 6.45, 7.621], [2.025, 2.496, 9.438], [8.523, 5.543, 8.601], [9.521, 8.368, 11.683], [10.264, 0.127, 6.422], [7.666, 1.482, 10.101], [1.541, 3.265, 11.879], [2.98, 7.637, 12.85], [9.021, 1.732, 13.933], [6.33, 8.231, 12.485], [9.132, 2.937, 6.085], [0.816, 5.0, 6.009], [6.099, 10.469, 8.232], [2.137, 7.793, 10.3], [6.217, 2.586, 6.356], [9.75, 4.507, 8.474], [1.553, 5.773, 11.813], [9.269, 3.171, 7.689], [0.504, 5.069, 7.607], [4.152, 6.164, 6.297], [0.719, 6.55, 5.445], [4.201, 9.255, 10.645], [3.755, 4.588, 6.528], [3.684, 4.739, 13.03], [2.544, 9.824, 8.603], [3.454, 4.271, 8.092], [0.476, 8.084, 12.315], [7.463, 6.754, 8.614], [5.566, 3.105, 12.166], [4.715, 2.188, 9.807], [3.888, 0.28, 6.608], [4.923, 3.544, 6.029], [3.232, 8.641, 9.496], [9.679, 10.195, 7.884], [1.629, 0.533, 18.66], [3.095, 2.035, 21.166], [0.37, 2.026, 21.36], [4.5, 7.276, 21.656], [3.128, 0.278, 23.117], [8.379, 0.278, 23.117], [4.896, 5.434, 18.531], [0.564, 5.264, 18.078], [0.363, 5.523, 21.365], [8.373, 3.777, 23.131], [9.578, 3.749, 19.57], [8.962, 8.366, 15.111], [0.58, 8.898, 18.0], [8.863, 4.027, 14.625], [9.746, 3.773, 21.656], [3.123, 3.775, 23.126], [0.689, 0.272, 23.175], [5.823, 3.982, 17.323], [3.087, 5.521, 21.168], [7.006, 9.724, 18.618], [8.337, 5.521, 21.17], [6.552, 2.854, 19.03], [8.346, 2.037, 21.17], [0.37, 9.021, 21.357], [5.589, 9.428, 16.569], [1.745, 3.32, 18.921], [1.837, 2.026, 22.748], [8.376, 7.274, 23.121], [2.879, 7.161, 16.018], [5.935, 7.281, 23.186], [9.438, -0.175, 15.049], [10.385, 4.535, 15.944], [4.644, 7.406, 14.554], [7.502, 6.636, 15.432], [4.499, 3.777, 21.655], [7.088, 2.029, 22.753], [5.616, 9.026, 21.364], [4.297, 0.239, 19.527], [9.687, 0.241, 19.568], [7.379, -0.01, 14.92], [8.99, -0.115, 16.946], [4.513, 3.568, 19.462], [5.026, 6.286, 16.63], [0.685, 7.274, 23.18], [6.978, 0.567, 16.887], [5.939, 0.277, 23.178], [9.751, 7.272, 21.653], [5.932, 3.777, 23.184], [4.968, 9.147, 18.514], [4.505, 0.279, 21.652], [3.124, 7.274, 23.123], [7.083, 5.526, 22.756], [5.62, 2.03, 21.363], [8.917, 9.068, 18.804], [5.613, 5.529, 21.369], [1.471, 7.099, 17.359], [3.094, 9.024, 21.167], [7.004, 4.626, 15.912], [8.82, 5.509, 18.984], [8.096, 1.956, 18.231], [1.836, 9.022, 22.748], [8.607, 7.496, 17.365], [8.346, 9.024, 21.168], [10.183, 1.996, 18.812], [0.682, 3.773, 23.182], [9.756, 0.273, 21.65], [7.086, 9.026, 22.75], [2.86, 8.973, 18.052], [7.463, 2.488, 15.647], [1.832, 5.521, 22.752], [4.949, 7.303, 19.306], [3.354, 1.857, 18.688], [2.772, 1.907, 16.75], [1.732, 4.611, 18.532], [4.159, 6.896, 15.8], [8.443, 2.699, 14.724], [2.794, 5.484, 18.284], [4.343, 9.455, 13.444], [8.702, 1.12, 11.911], [8.479, 7.431, 16.02], [8.684, 4.742, 17.1], [5.476, 1.588, 17.879], [1.707, 9.707, 18.288], [10.587, 2.519, 16.917], [6.901, 4.918, 19.179], [3.936, 8.138, 13.624], [6.583, 8.567, 14.656], [0.799, 0.664, 15.244], [9.58, 7.275, 19.577], [1.339, 3.43, 15.068], [0.378, 6.429, 15.855], [5.86, 4.48, 14.349]]}, "run_times": ["melt and quench of 2 cells with the learned potential PET-MAD, 64 runs (164 atoms): 1,990 to 3,538 s each on 4 vCPUs (AMD EPYC, Intel Xeon).", "r²SCAN relaxation, 128 runs (164 atoms): 103 to 1,039 s each on 16 vCPUs (AMD EPYC, Intel Xeon).", "HSE06 single point, 4 runs (164 atoms): 439 to 869 s each on 16 vCPUs (AMD EPYC, Intel Xeon)."]}